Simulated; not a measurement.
{"formula": "TiRhAu", "space_group": "Imm2", "property": "Bader charges", "method": {"name": "r²SCAN, with Bader's analysis of the density", "program": "our DFT code", "known_error": "In our tests on over 100 crystals, our DFT code's and VASP's mean charges of an element differed by 0.01 e in the median, and by about 0.3 e at most, in perchlorates, where our DFT code's match a calculation with all the electrons."}, "notes": ["A Bader charge is not an oxidation state: in a salt it's usually smaller, and in an alloy it also counts how the atoms share the space.", "Our own script averages the atoms' charges, and gives any maximum of the density on a bond between two like atoms of a non-metal or metalloid to those atoms.", "Electrons between the atoms, as in an electride, count as an atom's unless the density has a maximum there.", "The values leave out spin–orbit coupling."], "values": {"mean_charges_e": {"Ti": 1.55, "Rh": -0.75, "Au": -0.81}, "mean_basin_volumes_Å3": {"Ti": 9.3, "Rh": 17.6, "Au": 20.1}}, "structure": {"cell": {"a": 3.093, "b": 3.399, "c": 8.94}, "sites": [["Ti", "2a", 0, 0, 0], ["Rh", "2a", 0, 0, 0.3677], ["Au", "2a", 0, 0, 0.6781]], "relaxed_in": "r²SCAN", "starting_structure": "a calculated one from the Alexandria database"}, "ground_state": {"method": "r²SCAN", "program": "our DFT code", "energy_above_hull_meV_per_atom": 26, "magnetic_order": "none"}, "run_times": {"this_property": ["Our DFT code, r²SCAN single point with Bader charges (3 atoms, 4,500 k-points): 39 s on 4 vCPUs (AMD EPYC)."]}}